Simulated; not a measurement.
{"formula": "Sr2Sb", "space_group": "I4/mmm", "property": "Bader charges", "method": {"name": "r²SCAN+rVV10, with Bader's analysis of the density", "program": "our DFT code", "known_error": "In our tests on over 100 crystals, our DFT code's and VASP's mean charges of an element differed by 0.01 e in the median, and by about 0.3 e at most, in perchlorates, where our DFT code's match a calculation with all the electrons."}, "notes": ["Sites are numbered by element in the order of the structure's list, and are given only where an element's atoms differ by 0.05 e or more.", "A Bader charge is not an oxidation state: in a salt it's usually smaller, and in an alloy it also counts how the atoms share the space.", "Our own script averages the atoms' charges, and gives any maximum of the density on a bond between two like atoms of a non-metal or metalloid to those atoms.", "Electrons between the atoms, as in an electride, count as an atom's unless the density has a maximum there.", "The values leave out spin–orbit coupling."], "structure": {"cell": {"a": 5.008, "c": 17.744}, "sites": [["Sr", "4c", 0, 0.5, 0], ["Sr", "4e", 0, 0, 0.1779], ["Sb", "4e", 0, 0, 0.3652]], "relaxed_in": "r²SCAN+rVV10", "starting_structure": "a calculated one from the Materials Project"}, "values": {"mean_charges_e": {"Sr": 1.22, "Sb": -2.12}, "charges_of_unlike_sites_e": {"Sr1": 1.07, "Sr2": 1.36}, "mean_basin_volumes_Å3": {"Sr": 23.8, "Sb": 59.3}, "electrons_outside_the_atoms_per_formula_unit": 0.31}, "ground_state": {"method": "r²SCAN+rVV10", "program": "our DFT code", "energy_above_hull_meV_per_atom": 30, "magnetic_order": "none"}, "notes_on_the_results": {"notes": ["The density has maxima away from the nuclei, whose 0.31 electrons per formula unit belong to no atom.", "The basins leave out 4% of the cell, where the density is under 0.001 electrons per bohr³ or belongs to no atom."]}, "run_times": {"this_property": ["Our DFT code, r²SCAN+rVV10 single point with Bader charges (6 atoms, 392 k-points): 19 s on 4 vCPUs (AMD EPYC)."]}}